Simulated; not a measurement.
{"what": "the Ge 2p XPS line at a defect", "defect": "interstitial H", "place": "6.3 Å into the Ge from interface 1, Ge(001) under GeO₂", "stack": "GeO₂ on Ge(001)", "series": ["XPS lines: interstitial H in a stack of GeO₂ on Ge(001), by its depth at interface 1, Ge(001) under GeO₂"], "model": "The clean cell has 193 atoms and is 11.4 × 11.4 Å in the plane. It repeats 18 Å of Ge and 11 Å of amorphous GeO₂, with no vacuum. In the plane the Ge has r²SCAN's lattice constant (a = 5.677 Å). The film is one small, fully bonded network of about 3.6 g/cm³, which stands in for the glass. The channel's atoms with one, two and three bonds to O number 4, 4 and 0 at interface 1, and 1, 4 and 3 at interface 2. The cell is one of 48 networks that were annealed by switching bonds under a model of springs, with six H atoms on chosen sorts of site. The learned potential PET-MAD relaxed the lowest, and r²SCAN chose among eight for a low energy, a clean gap, a small field in the channel and a usual density. The cell was aged until 47 anneals and pushes with PET-MAD proposed nothing that r²SCAN put 0.01 eV lower. r²SCAN then relaxed its atoms and its period. A real interface has many local structures, and this is only one.", "method": "XPS binding energies by ΔSCF in VASP 6.6.1, with plane waves to 420 eV and PAW potentials, in the screened hybrid HSE06, the meta-GGA r²SCAN and the GGA PBEsol, each self-consistent. A binding energy is the total energy with one core electron taken from one atom, less the ground state's, with the atoms held. The valence electrons relax about the hole. The hole is spherical and has no spin, and the other core electrons are frozen, so there are no multiplets, spin–orbit splittings, satellites or widths. The structures were relaxed beforehand in our DFT code's HSE06. The runs have the one k-point (¼, ¼, ¼). The electron leaves the cell, and the hole's periodic images are removed by this study's own solution of Komsa and Pasquarello's model, with the layers' calculated optical permittivities. That leaves a lone hole at its nearest interface, with the thick layer on each side going on for ever, and with any layer of under 8.5 Å between them as it is. No layer has free carriers. The defect has the lowest form that a search found near its site, from starts that were built by rule or proposed by learned potentials. It's named as it was built, and its bonds show what it became. Only a few of the added and near atoms have a hole. Most near ones were picked for a bond to an added atom or for the largest change of their potential in our DFT code, so they aren't typical. Each charge has the spin that a search for lower electronic states found in our DFT code, and keeps it with the hole. Of the charges that stayed at the defect, those given are up to three that HSE06 has lowest as the Fermi level crosses the gap of Ge, with the one at its top, and the neutral one of a bare O vacancy. None under −4 was tried, and those over +4 only for some impurities and added protons. The defect's own images are removed by that model too, with static permittivities, and its cell is lined up with the clean stack at the far atoms. The PAW files are Ge_d_GW, H and O. VASP's warning from BRMIX comes once, as a charged cell's run starts from neutral atoms' densities, and is harmless there. Where mixing didn't settle, a run went on by direct minimisation, and any error from FEXCP is that first try's.", "known_errors": "Against measurements, this study's HSE06 values (r²SCAN's at metals) were off on average by 0.32 eV (28.4%) in 55 shifts of atoms at interfaces or defects (with the right sign in 50 of the 51 of 0.3 eV or more), 0.33 eV (12.1%) in 16 shifts between layers (with the right sign in 16 of the 16 of 0.3 eV or more) and 0.42 eV (42% of a typical shift of 1 eV) in 38 lines counted from another element's or from a metal's Fermi level. Our marks are 25% with nine right signs in ten for each of the first two groups, and 0.5 eV for the third. By those, the first misses. Without GeO₂'s values, whose miss led us to change Ge's PAW file, the first group was 0.29 eV (26.6%) off, and the first misses. 49 more measured values have no calculated one. A measured peak's assignment to a bonding is itself often inferred, and some were measured on another shell, as Ga's and Ge's 3d. Of the shifts in the first two groups, Ge's 5 were 0.70 eV (39%) off, too small. As a test of the frozen core, HSE06's shifts between gas molecules were set against all-electron ΔSCF in PySCF: Ge 2p was, on average over 4 shifts, 0.04 eV (1%) too large. In r²SCAN, a cell of twice the area moved six shifts in three clean stacks by up to 0.04 eV (4% of a shift of 1 eV), and a 4 × 4 mesh of k-points by up to 0.01. A shift between two layers includes this model's interface dipole. Its error can only be judged from the band offsets, which have the functional's own error too. In our DFT code's HSE06 its barrier for holes from Ge into amorphous GeO₂, as a mean over its interfaces, is 0.64 eV (16%) under the median of 3 laboratories' measurements, which span 0.9 eV. Over this study's defects the size checks average 0.02, 0.03 and 0.07 eV at charges 0, ±1 and ±2 (about 9, 3 and 6% of the initial-state changes), though far-reaching forms have none. At ±3 and ±4, where few have one, the correction for the defect's images averages 0.4 eV (25%). No higher charge has one, so those are the least sure. ", "notes": ["A hole and its periodic images can pull an empty level under the filled ones, and the lowest state then has electrons in that level, which sudden photoemission need not put there. Where that happened or was likely, or the run didn't settle, the value is instead that of the state which direct minimisation reaches from the ground state's orbitals, with no empty bands, of which VASP warns. That is so in HSE06 and r²SCAN for Ge125 in the clean stack, and in PBEsol for Ge124 in the clean stack.", "No value is given where the hole pulls an empty level under the filled ones, and draws electrons into it, which sudden photoemission need not do. That is so in PBEsol for Ge125 in the clean stack, and in r²SCAN and PBEsol for Ge50 in charge +1, and in HSE06, r²SCAN and PBEsol for Ge58 in charge +1.", "No value is given where it wasn't run, as r²SCAN's hole had drawn electrons into an empty level. That is so in HSE06 for Ge50 in charge +1."], "conventions": "A shift is positive where the binding energy is higher, and counts from a layer's mean line in the clean stack: Ge 2p from that of the Ge. A mean line is that of the layer's regular inner atoms, with their mean initial state and the mean screening of up to three of them. A shift's initial-state part is that of the core's Kohn–Sham level in the ground state, and its final-state part is the rest, which comes from how the hole is screened. Each binding energy is calculated as a difference from the same line in a gas. A shift uses no measured value. The valence edge of Ge is its bulk's, at the layer's middle in the clean stack, in each functional's own bands, and a crystal's includes spin–orbit coupling. Its distance from this cell's last filled level is our DFT code's, with r²SCAN's for PBEsol. A measurement from the Fermi level is higher by that level's height over the edge. An IAO charge is an atom's charge in our DFT code's intrinsic atomic orbitals, in HSE06, without the hole. Atoms keep their numbers in the clean stack. A depth counts from the plane that divides two layers, which an interface's own atoms can lie on either side of. Both interfaces are Ge(001) under GeO₂. Added atoms follow the last. A change is an atom's binding energy with the defect, less its own in the clean stack. Places in Å count from the defect's centre, with z across the layers. A size check is what a cell of twice the area, relaxed again, would add to a line's initial-state part, going by the potential at that atom in our DFT code's HSE06. The values don't include it.", "mean_lines_of_the_clean_stack": [{"line": "Ge 2p", "layer": "Ge", "inner_atoms": 65, "of_which_a_hole_counts_in_the_mean": 1, "shift_eV": "the zero", "Ge 2p binding energy from the valence edge of Ge, less that of gaseous GeH₄ from the vacuum, eV": {"HSE06": -7.53, "r²SCAN": -7.45, "PBEsol": -7.22}, "standard_deviation_of_their_initial_state_shifts_in_PBEsol_eV": 0.04, "slope_of_the_layer's_initial_state_shifts_along_z_in_PBEsol_eV_per_nm": -0.03, "part of the line that is screening by the other layers, in the continuum model, eV": 0.02}, {"line": "Ge 2p", "layer": "amorphous GeO₂", "inner_atoms": 11, "of_which_a_hole_counts_in_the_mean": 3, "shift_eV": {"HSE06": 2.38, "r²SCAN": 2.33, "PBEsol": 2.14}, "Ge 2p binding energy from the valence edge of Ge, less that of gaseous GeH₄ from the vacuum, eV": {"HSE06": -5.15, "r²SCAN": -5.12, "PBEsol": -5.09}, "standard_deviation_of_their_initial_state_shifts_in_PBEsol_eV": 0.16, "slope_of_the_layer's_initial_state_shifts_along_z_in_PBEsol_eV_per_nm": -0.06, "part of the line that is screening by the other layers, in the continuum model, eV": -0.22}], "the_same_atoms_in_the_clean_stack": [{"atom": "Ge50", "place": "7.9 Å into the Ge from interface 1", "bonds_angstrom": {"Ge61": 2.442, "Ge45": 2.455, "Ge58": 2.455, "Ge42": 2.457}, "iao_charge": 0.0, "Ge 2p shift, eV": {"HSE06": -0.01, "r²SCAN": -0.01, "PBEsol": 0.0}, "parts_of_PBEsol's_shift_eV": {"initial_state": -0.01, "final_state": 0.01}}, {"atom": "Ge58", "place": "6.5 Å into the Ge from interface 1", "bonds_angstrom": {"Ge50": 2.455, "Ge65": 2.464, "Ge49": 2.464, "Ge66": 2.466}, "iao_charge": 0.0, "Ge 2p shift, eV": {"HSE06": 0.01, "r²SCAN": 0.01, "PBEsol": 0.02}, "parts_of_PBEsol's_shift_eV": {"initial_state": 0.02, "final_state": 0.0}}, {"atom": "Ge65", "place": "5.0 Å into the Ge from interface 1", "bonds_angstrom": {"Ge73": 2.426, "Ge57": 2.454, "Ge58": 2.464, "Ge74": 2.482}, "iao_charge": 0.0, "Ge 2p shift, eV": {"HSE06": 0.01, "r²SCAN": 0.0, "PBEsol": 0.01}, "parts_of_PBEsol's_shift_eV": {"initial_state": 0.0, "final_state": 0.01}}], "with_the_defect": [{"charge": "+1", "net_spin_moment_mu_B": 0, "Fermi levels at which our DFT code's HSE06 has it lowest of the charges that stayed at the defect, in eV over the valence edge of Ge where that layer comes nearest, in a gap of 0.67 eV": [0.0, 0.33], "place": "7.3 Å into the Ge from interface 1", "new_bonds_angstrom": {"Ge50–H194": 1.66, "Ge58–H194": 1.66}, "broken_bonds_angstrom": {"Ge50–Ge58": 3.3}, "atoms_with_a_hole": [{"atom": "Ge50", "which": "bonded to the added H", "place": "8.2 Å into the Ge from interface 1", "bonds_angstrom": {"H194": 1.659, "Ge61": 2.43, "Ge42": 2.438, "Ge45": 2.444}, "iao_charge": 0.18, "size_check_eV": -0.02}, {"atom": "Ge58", "which": "bonded to the added H", "place": "6.2 Å into the Ge from interface 1", "bonds_angstrom": {"H194": 1.661, "Ge65": 2.445, "Ge66": 2.451, "Ge49": 2.453}, "iao_charge": 0.18, "size_check_eV": -0.02}, {"atom": "Ge65", "which": "3.3 Å from the defect's centre", "place": "5.0 Å into the Ge from interface 1", "bonds_angstrom": {"Ge73": 2.433, "Ge58": 2.445, "Ge57": 2.454, "Ge74": 2.477}, "iao_charge": 0.0, "Ge 2p shift, eV": {"HSE06": 0.36, "r²SCAN": 0.33, "PBEsol": 0.29}, "parts_of_PBEsol's_shift_eV": {"initial_state": 0.3, "final_state": -0.01}, "change_eV": {"HSE06": 0.36, "r²SCAN": 0.33, "PBEsol": 0.29}, "parts_of_PBEsol's_change_eV": {"initial_state": 0.3, "final_state": -0.01}, "size_check_eV": -0.01}], "near_atoms_angstrom": {"H194": [0.0, 0.0, 0.0], "Ge50": [0.85, -1.1, -0.91], "Ge58": [-1.0, 0.8, 1.06], "Ge45": [2.15, 0.58, -2.11], "Ge49": [-2.26, 2.05, -0.63], "Ge66": [0.67, 2.08, 2.32], "Ge61": [2.05, -2.32, 0.82], "Ge42": [-0.85, -2.32, -2.17], "Ge65": [-2.21, -0.94, 2.28], "Ge34": [0.61, 1.94, -3.45], "Ge44": [-0.75, 3.41, -2.02], "Ge63": [2.07, 3.41, 0.79], "Ge69": [3.42, -0.74, 2.08], "Ge53": [3.5, 2.02, -0.65], "Ge41": [-3.6, 0.56, -2.06], "Ge77": [2.07, 0.57, 3.66], "Ge33": [-2.21, -0.82, -3.56]}, "PBEsol's initial-state changes of the near atoms' lines, with no hole, eV": {"Ge50 2p": 0.63, "Ge58 2p": 0.63, "Ge45 2p": 0.27, "Ge49 2p": 0.26, "Ge66 2p": 0.28, "Ge61 2p": 0.28, "Ge42 2p": 0.28, "Ge65 2p": 0.3, "Ge34 2p": 0.22, "Ge44 2p": 0.22, "Ge63 2p": 0.23, "Ge69 2p": 0.23, "Ge53 2p": 0.22, "Ge41 2p": 0.21, "Ge77 2p": 0.24, "Ge33 2p": 0.22}}, {"charge": "−1", "net_spin_moment_mu_B": 0, "Fermi levels at which our DFT code's HSE06 has it lowest of the charges that stayed at the defect, in eV over the valence edge of Ge where that layer comes nearest, in a gap of 0.67 eV": [0.33, 0.67], "place": "7.8 Å into the Ge from interface 1", "new_bonds_angstrom": {"Ge58–H194": 1.66}, "atoms_with_a_hole": [{"atom": "Ge50", "which": "2.8 Å from the defect's centre", "place": "8.0 Å into the Ge from interface 1", "bonds_angstrom": {"Ge61": 2.43, "Ge58": 2.431, "Ge42": 2.442, "Ge45": 2.455}, "iao_charge": -0.01, "Ge 2p shift, eV": {"HSE06": -0.41, "r²SCAN": -0.39, "PBEsol": -0.33}, "parts_of_PBEsol's_shift_eV": {"initial_state": -0.29, "final_state": -0.04}, "change_eV": {"HSE06": -0.39, "r²SCAN": -0.38, "PBEsol": -0.33}, "parts_of_PBEsol's_change_eV": {"initial_state": -0.29, "final_state": -0.04}, "size_check_eV": 0.0}, {"atom": "Ge58", "which": "bonded to the added H", "place": "6.8 Å into the Ge from interface 1", "bonds_angstrom": {"H194": 1.658, "Ge50": 2.431, "Ge49": 2.438, "Ge66": 2.445, "Ge65": 2.779}, "iao_charge": 0.06, "Ge 2p shift, eV": {"HSE06": -0.49, "r²SCAN": -0.48, "PBEsol": -0.43}, "parts_of_PBEsol's_shift_eV": {"initial_state": -0.47, "final_state": 0.04}, "change_eV": {"HSE06": -0.5, "r²SCAN": -0.49, "PBEsol": -0.44}, "parts_of_PBEsol's_change_eV": {"initial_state": -0.48, "final_state": 0.04}, "size_check_eV": -0.03}, {"atom": "Ge65", "which": "4.4 Å from the defect's centre", "place": "5.2 Å into the Ge from interface 1", "bonds_angstrom": {"Ge73": 2.452, "Ge57": 2.482, "Ge74": 2.504, "Ge58": 2.779}, "iao_charge": -0.12, "Ge 2p shift, eV": {"HSE06": -0.8, "r²SCAN": -0.77, "PBEsol": -0.67}, "parts_of_PBEsol's_shift_eV": {"initial_state": -0.63, "final_state": -0.04}, "change_eV": {"HSE06": -0.8, "r²SCAN": -0.77, "PBEsol": -0.67}, "parts_of_PBEsol's_change_eV": {"initial_state": -0.63, "final_state": -0.04}, "size_check_eV": -0.05}], "near_atoms_angstrom": {"H194": [0.0, 0.0, 0.0], "Ge58": [-0.92, -0.95, 1.0], "Ge44": [-1.28, 1.57, -1.48], "Ge45": [1.59, -1.31, -1.5], "Ge63": [1.6, 1.56, 1.36], "Ge49": [-2.78, 0.18, -0.11], "Ge50": [0.16, -2.79, -0.15], "Ge66": [0.2, 0.19, 2.85], "Ge34": [0.12, 0.08, -2.87], "Ge52": [0.17, 2.97, -0.07], "Ge53": [2.98, 0.16, -0.11], "Ge65": [-2.45, -2.61, 2.62], "Ge41": [-4.13, -1.29, -1.52], "Ge42": [-1.31, -4.14, -1.57], "Ge61": [1.5, -4.16, 1.34], "Ge76": [-1.32, 1.6, 4.15], "Ge59": [-4.17, 1.57, 1.33]}, "PBEsol's initial-state changes of the near atoms' lines, with no hole, eV": {"Ge58 2p": -0.48, "Ge44 2p": -0.26, "Ge45 2p": -0.25, "Ge63 2p": -0.25, "Ge49 2p": -0.28, "Ge50 2p": -0.29, "Ge66 2p": -0.3, "Ge34 2p": -0.17, "Ge52 2p": -0.18, "Ge53 2p": -0.18, "Ge65 2p": -0.63, "Ge41 2p": -0.16, "Ge42 2p": -0.16, "Ge61 2p": -0.16, "Ge76 2p": -0.19, "Ge59 2p": -0.16}}], "agreement_of_the_functionals_on_the_changes": {"margin": 0.1, "all methods": {"on_each_atom's_sign": {"agree": 4, "disagree": 0}, "on_each_pair's_order": {"agree": 6, "disagree": 0}}, "r²SCAN against HSE06": {"on_each_atom's_sign": {"agree": 4, "disagree": 0}, "on_each_pair's_order": {"agree": 6, "disagree": 0}, "mean_difference": 0.005, "mean_absolute_difference_as_percent_of_the_mean_size": 3.9, "mean_absolute_difference_in_changes_between_atoms_as_percent_of_their_mean_size": 5.0}, "PBEsol against HSE06": {"on_each_atom's_sign": {"agree": 4, "disagree": 0}, "on_each_pair's_order": {"agree": 6, "disagree": 0}, "mean_difference": 0.045, "mean_absolute_difference_as_percent_of_the_mean_size": 15.6, "mean_absolute_difference_in_changes_between_atoms_as_percent_of_their_mean_size": 16.7}}, "median minutes for one hole on 32 CPUs, with each functional starting from the last one's orbitals": {"PBEsol": 8.3, "r²SCAN": 10.9, "HSE06": 69.2}, "run_times": ["single points of the ground state in VASP, in PBEsol, then r²SCAN, then HSE06, 3 runs (193 to 194 atoms): 4,274 to 6,441 s each on 32 vCPUs (AMD EPYC).", "single points with a core hole in VASP, in PBEsol, then r²SCAN, then HSE06, 12 runs (193 to 194 atoms): 2,951 to 19,117 s each on 32 vCPUs (AMD EPYC, Intel Xeon).", "single points in VASP, with no result as it passed its time limit: 43,204 s on 32 vCPUs (AMD EPYC).", "single points with a core hole and no empty bands in VASP, from PBEsol's ground state, in PBEsol, then r²SCAN, then HSE06, 2 runs (193 atoms): 17,667 to 20,409 s each on 32 vCPUs (AMD EPYC).", "single points with a core hole and no empty bands in VASP, from PBEsol's ground state, in PBEsol (193 atoms): 688 s on 32 vCPUs (AMD EPYC).", "single points with a core hole in VASP, in PBEsol, then r²SCAN (194 atoms): 1,115 s on 32 vCPUs (AMD EPYC)."]}